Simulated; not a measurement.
{"formula": "CsK2AgS2", "space_group": "Pnnm", "property": "refractive index and optical absorption", "method": {"name": "r²SCAN+rVV10 by independent particles, moved to HSE06's gap, without excitons, local fields, phonons or spin–orbit coupling", "program": "dft", "known_error": "In our tests on 54 crystals with direct gaps over 1.2 eV, it missed the refractive index measured below the gap by 3% on average, while Abbe numbers were about a quarter too high, and absorption near the edge was often only half the measured."}, "notes": ["The onsets share the error of HSE06's gap. In our tests on 80 compounds of Cu or Ag, HSE06 missed the measured gap by 0.35 eV on average, and was usually too narrow.", "The remaining notes are on the crystal's structure and ground state.", "r²SCAN+rVV10 puts Cu's and Ag's filled d levels too high, so such a compound's gap is typically 0.6 to 1.1 eV too narrow, and can close."], "structure": {"cell": {"a": 8.02, "b": 8.209, "c": 5.698}, "sites": [["Cs", "2a", 0, 0, 0], ["K", "4g", 0.3772, 0.2507, 0], ["Ag", "2c", 0, 0.5, 0], ["S", "4g", 0.2572, 0.6334, 0]], "relaxed_in": "r²SCAN+rVV10", "starting_structure": "a calculated one from the Alexandria database"}, "values": {"refractive_index_at_long_wavelengths": 1.95, "electronic_permittivity": 3.8, "refractive_index_at_589_nm": 2.03, "refractive_index_at_589_nm_by_polarisation": {"along a": 2.14, "along b": 2.01, "along c": 1.95}, "birefringence_at_long_wavelengths": 0.155, "birefringence_at_589_nm": 0.187, "abbe_number": 15, "onset_of_direct_absorption_at_1_per_μm_eV": 3.78, "onset_above_band_gap_eV": 0.42, "onset_of_direct_absorption_at_10_per_μm_eV": 3.98, "direct_absorption_at_589_nm_per_μm": 0, "efficiency_of_an_ideal_solar_cell_0.5_μm_thick_by_direct_absorption_percent": 0.3}, "ground_state": {"method": "r²SCAN+rVV10", "program": "dft", "energy_above_hull_meV_per_atom": 0, "magnetic_order": "none"}, "notes_on_the_results": {"notes": ["Every transition is moved up by 0.68 eV, which makes the least direct gap 3.67 eV, as in HSE06. The band gap in HSE06 is 3.36 eV, and without phonons nothing is absorbed between the two.", "The transition across r²SCAN+rVV10's least direct gap, at Γ, is forbidden or nearly so: its Kane energy 2|p|²/m is under 0.01 eV. The first transition at that point whose mean Kane energy is 1 eV or more lies 0.44 eV higher.", "The polarisations' onsets lie close together: their spread, from where one reaches 1 per μm to where all do, is 0.07 eV.", "Up to 11 eV, the mean ε₂, smoothed by 0.1 eV, has peaks of 5.2 at 5.1 eV and 4.8 at 6.2 eV."]}, "run_times": {"this_property": ["HSE06 single point with band energies (12 atoms, 36 k-points, bands at 9 k-points): 22 s on 16 vCPUs (Intel Xeon).", "r²SCAN+rVV10 single point with independent-particle optics (12 atoms, 48 k-points, 24-point k-mesh for the optics, 124 bands, k·p interpolation between the k-points): 2.3 min on 4 vCPUs (Intel Xeon).", "r²SCAN+rVV10 single point with independent-particle optics (12 atoms, 48 k-points, 1 k-point for the optics, 28 empty bands): 48 s on 4 vCPUs (Intel Xeon).", "Together these used 18 vCPU-minutes."]}}